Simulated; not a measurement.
{"title": "COF₂ breaking the last Si–O back bond of (*O)SiF₃, on amorphous SiO₂ with 4.1 F per nm² (after 2 HF), at site 1", "sort": "cleavage of the last back bond", "process": "chemical etching, by neutral molecules or atoms in a vacuum, with no ions, light or solvent", "equation": "(*O)SiF₃ + COF₂(g) → *OCOF + SiF₄(g)", "notation": "A star marks an atom that is bound to the rest of the solid, a dot a dangling bond, and (g) one molecule or atom in the gas.", "surface": "amorphous SiO₂ with 4.1 F per nm². The surface had already been through (*O)₃SiF + HF(g) → (*O)₂SiF₂ + *OH. Then came (*O)₂SiF₂ + HF(g) → (*O)SiF₃ + *OH. Each earlier step gave the lowest such product that a search found, whatever its barrier. The values are those of this slab's site 1 alone, and a glass's other sites can differ widely, even with the same formula.", "molecules": ["COF₂, carbonyl fluoride"], "series": [{"series": "A molecule breaks one of a surface atom's bonds (the proton's relay: none; the surface: amorphous SiO₂ with 4.1 F per nm²; the site: 1; the bond: to *O (a back bond); the atom's end groups: F₃; the atom's bonds to the solid: 1; the earlier steps: 2 × HF)", "what_changes": "the etchant", "here": "COF₂"}, {"series": "A molecule breaks one of a surface atom's bonds (the etchant: COF₂; the proton's relay: none; the atom's end groups: F₃; the atom's bonds to the solid: 1; the earlier steps: 2 × HF; the kind of bond: one to the solid)", "what_changes": "the surface and its site", "here": "amorphous SiO₂ with 4.1 F per nm²; site 1; (*O)SiF₃; bond to *O (a back bond)"}, {"series": "A molecule breaks one of a surface atom's bonds (the etchant: COF₂; the proton's relay: none; the surface: amorphous SiO₂ with 4.1 F per nm²; the site: 1; the atom's end groups at first: F; the kind of bond: one to the solid; the earlier steps' gas: HF)", "what_changes": "the number of earlier steps on that atom", "here": "2, (*O)SiF₃, bond to *O (a back bond)"}], "method": {"slab": "The slab was cut from a glass that the learned potential PET-MAD-S 1.6 quenched from the melt, and that r²SCAN+rVV10 relaxed to zero stress. Its lower part is held, and the cut bonds there are capped with H or OH. That potential chose which silanols to condense, and annealed the top, and r²SCAN+rVV10 then chose among several forms. F took the place of every silanol's OH, and one Si bears two. For this record DFT relaxed all but the 34 held atoms of the slab's 99 (Si₂₉H₈O₅₄F₈), in a periodic cell of 12.05 by 12.04 Å at 91° (1.45 nm²) that is 25 Å high. The cell's sides and the held atoms' places were set beforehand, with our DFT code, another plane-wave PAW code.", "dft": "Plane-wave PAW DFT in VASP 6.6.1, with a cutoff of 500 eV, the Γ point alone, Gaussian smearing of 0.01 eV and a dipole correction. Each gas is one molecule in a box, at the same cutoff. The PAW datasets are VASP's C_GW_new, F_GW_new, H_GW, O_GW_new and Si, whose projectors are applied in real space on slabs. Structures were converged on r²SCAN+rVV10's own forces, to 0.03 eV/Å unless a doubt says otherwise, by our optimiser, in which a learned potential only chooses the next point. Each energy is then a single point from a fresh start, with its total moment held at a whole number. Where a closed shell on a slab had orbitals that polarise easily, or a narrow gap, a start with opposed moments was tried too, and a triplet if that won, if the gap was narrow or, in r²SCAN+rVV10, if one atom had filled and empty levels close together. A molecule with a small gap was tried at other total moments. Other methods began from r²SCAN+rVV10's moments, and on a slab kept an open shell's total. The lowest state is given, and that search can miss a lower one. The values in HSE06-D3(BJ), rev-vdW-DF2 and RPBE are such single points on r²SCAN+rVV10's structures, and not those methods' own minima or saddles. RPBE has no dispersion term, so can put a state that dispersion binds, as it does a large adsorbed molecule, far too high. Short launches in RPBE start each run, seed its spins, and print the charges of r²SCAN+rVV10's orbitals, which they then hold still. Their energies and forces, of which VASP can warn, aren't used. HSE06's exact exchange is on VASP's coarser grid (PRECFOCK = Fast), which by an estimate puts about 1% of such cases off by 0.02 to 0.05 eV, or over 10% of a small value.", "search": "Paths were searched with the potential PET-MAD (PET-MAD-S 1.6, learned from r²SCAN without spin), with D3(BJ) added. From 1 choice of reacting atoms it relaxed 116 poses with the bonds half made, tried to climb from 9 of them to saddles, and drove the bonds from 10 other starts, and found 10 paths, repeats included. 3 of the lowest paths were then tried in DFT. The record gives one that runs downhill from the gas if there is one, and otherwise the lowest, preferring those without side reactions. Each saddle has a negative curvature in DFT, and was followed down on both sides. A lower path, or another reaction altogether, may exist. Any barrier between the gas and the path's start wasn't searched for in DFT. Beside those counts, a second search from 24 new starts, with another learned potential, offered DFT no further path. The lowest product was also sought by a second search, from new starts.", "clusters": "A value “on a cluster” is the slab's in HSE06-D3(BJ), plus the named method's less HSE06-D3(BJ)'s on CH3F5O2Si2, which is cut from each structure around the reacting atoms, with H on its 3 cut bonds. A gas is its own cluster. Those runs are PySCF's, all-electron and scalar-relativistic (X2C), with density fitting and no counterpoise correction. The functionals are in x2c-TZVPPall with added diffuse functions, and the VV10 and rVV10 terms are evaluated on densities that were converged without them. CCSD(T) is on restricted Hartree–Fock orbitals in x2c-TZVPPall, with a frozen core, and without the empty natural orbitals that MP2 and HSE06 hardly fill. MP2 adds those orbitals and the step to x2c-QZVPPall with diffuse functions, without extrapolating. Whatever the cluster leaves out, such as most of a molecule's binding by dispersion, stays the hybrid's. As a test of the cut, the change from r²SCAN+rVV10 to HSE06-D3(BJ) in the barrier differs by 0.17 eV between cluster and slab, or 8% of that value. In six steps of deposition, ωB97M-V's values on a cluster lay a mean 0.07 eV (6%) from its values on the whole slab in our DFT code, mostly binding more, and 0.19 eV (25%) for one adsorption.", "zero_point_terms": "They are harmonic, from the vibrations of 10 atoms at and around the reacting bonds, with all the others held. DFT's are from central differences of 0.03 Å, which soften the turning of an X–H, so that a free H₂'s or HF's reads up to about 200i cm⁻¹. "}, "known_errors": ["Where 17 saddles from the same search were set against experiments, mostly for small molecules on silicon and metals, r²SCAN+rVV10's energy from the gas was off by 0.38 eV on average (70% of their mean size), and too low in 16. Against seven measured activation energies of eliminations from silanes, halodisilanes and germanes in the gas, r²SCAN+rVV10 with zero-point terms was off by 0.18 eV on average (8%), and missed our mark on the changes between like reactions (0.28 eV off, or about 100% of their mean size). On those molecules ωB97M-V (7%) and CCSD(T) (5%) met our marks. The highest step of one atom's removal didn't predict the measured activation energies of eight whole etches of Si and SiO₂, and missed our mark. Three of those, all by halogens or their atoms, had a stage for which no path to a stable product was found, and the other five were off by 0.8 eV on average (about 80%). These checks, and any counts of repeated searches, are from calculations in our DFT code, another code. The quickest 26 of 28 steps that were searched afresh in both codes had the same sort of outcome, though in one a search found only a part of the path. Their r²SCAN+rVV10 barriers and other energies differed by a mean 0.018 eV (under 2%), and by at most 0.05 eV but for two reaction energies (0.13 and 0.28 eV), whose searches probably found different products. The other 2 weren't compared.", "In a random 44 steps with a whole barrier, a harder search from another seed moved that by a mean 0.04 eV (3%), and lowered no highest saddle by over 0.05 eV, but in two it found only a barrier 0.3 or 0.5 eV (5 or 48%) higher. Of eight with a partial or stray path, it lowered one by 1.05 eV (75% of those barriers' mean). Of 11 with no barrier, it gave a saddle in one. ", "Energies are electronic ones, extrapolated to no smearing, with no zero-point, thermal or entropy terms and no spin–orbit coupling. They hold for this slab and coverage, and the slab's size wasn't varied for this case.", "A surface that earlier steps prepared may not be in its lowest form. "], "reacting_bonds": {"mechanism_searched": "The reacting Si atom gains F, and the O atom from which it parts gains COF.", "site_and_mechanism": "directly", "bonds_to_form": ["Si74–F102", "O63–C100"], "bonds_to_break": ["F102–C100", "Si74–O63"]}, "outcome": "One saddle was found on the path.", "values": [{"quantity": "barrier", "definition": "The energy of the saddle less that of the adsorbed complex. The path itself starts 0.03 eV above the latter, and no barrier between those two was calculated.", "eV": {"r²SCAN+rVV10": 2.15, "CCSD(T) on a cluster": 2.68, "HSE06-D3(BJ)": 2.6, "rev-vdW-DF2": 2.23, "RPBE": 3.32, "ωB97M-V on a cluster": 2.54}, "agreement": "The slab's 3 methods with dispersion span 0.45 eV, or 21% of r²SCAN+rVV10's value.", "zero_point_term_to_add_eV": {"r²SCAN+rVV10": -0.01}}, {"quantity": "saddle's energy from the gas", "definition": "The energy of the saddle less that of the reactants apart. It's negative where the saddle lies below the gas's level.", "eV": {"r²SCAN+rVV10": 1.79, "CCSD(T) on a cluster": 2.36, "HSE06-D3(BJ)": 2.29, "rev-vdW-DF2": 1.93, "RPBE": 3.26, "ωB97M-V on a cluster": 2.22}, "agreement": "The slab's 3 methods with dispersion agree on the sign, and span 0.50 eV, or 28% of r²SCAN+rVV10's value. RPBE, without dispersion, has the same sign as r²SCAN+rVV10.", "zero_point_term_to_add_eV": {"r²SCAN+rVV10": 0.02}}, {"quantity": "reverse barrier", "definition": "The energy of the saddle less that of the path's end.", "eV": {"r²SCAN+rVV10": 2.1, "CCSD(T) on a cluster": 2.56, "HSE06-D3(BJ)": 2.45, "rev-vdW-DF2": 2.12, "RPBE": 3.0, "ωB97M-V on a cluster": 2.39}, "agreement": "The slab's 3 methods with dispersion span 0.35 eV, or 17% of r²SCAN+rVV10's value.", "zero_point_term_to_add_eV": {"r²SCAN+rVV10": -0.01}}, {"quantity": "adsorption energy", "definition": "The energy of the adsorbed complex less that of the reactants apart. It's negative where the gas binds, before it reacts. Only places near the reacting sites were searched.", "eV": {"r²SCAN+rVV10": -0.36, "CCSD(T) on a cluster": -0.32, "HSE06-D3(BJ)": -0.31, "rev-vdW-DF2": -0.31, "RPBE": -0.06, "ωB97M-V on a cluster": -0.32}, "agreement": "The slab's 3 methods with dispersion agree on the sign, and span 0.05 eV, or 14% of r²SCAN+rVV10's value. RPBE, without dispersion, has the same sign as r²SCAN+rVV10.", "zero_point_term_to_add_eV": {"r²SCAN+rVV10": 0.03}}, {"quantity": "reaction energy", "definition": "The energy of the products apart less that of the reactants apart. It's negative where the step releases energy. The surface after was relaxed from this path's end, and may not be in its lowest form.", "eV": {"r²SCAN+rVV10": 0.11, "CCSD(T) on a cluster": 0.19, "HSE06-D3(BJ)": 0.23, "rev-vdW-DF2": 0.14, "RPBE": 0.06, "ωB97M-V on a cluster": 0.23}, "agreement": "The slab's 3 methods with dispersion agree on the sign, and span 0.12 eV, or 109% of r²SCAN+rVV10's value. RPBE, without dispersion, has the same sign as r²SCAN+rVV10.", "zero_point_term_to_add_eV": {"r²SCAN+rVV10": 0.01}}, {"quantity": "reaction energy to the lowest product found", "definition": "The same equation's energy, to the lowest product of a separate search over sites and conformers, which a learned potential proposed and DFT relaxed. No path to that product was calculated. This case's series take this value. Its route or site: directly. In it O63 is bonded to C100 and Si48; C100 is bonded to O101, F103 and O63.", "eV": {"r²SCAN+rVV10": -0.4, "HSE06-D3(BJ)": -0.3, "rev-vdW-DF2": -0.41, "RPBE": -0.47}, "agreement": "The slab's 3 methods with dispersion agree on the sign, and span 0.11 eV, or 27% of r²SCAN+rVV10's value. RPBE, without dispersion, has the same sign as r²SCAN+rVV10."}, {"quantity": "reaction energy before anything leaves", "definition": "The energy of the path's end less that of the reactants apart.", "eV": {"r²SCAN+rVV10": -0.32, "CCSD(T) on a cluster": -0.2, "HSE06-D3(BJ)": -0.16, "rev-vdW-DF2": -0.19, "RPBE": 0.27, "ωB97M-V on a cluster": -0.17}, "agreement": "The slab's 3 methods with dispersion agree on the sign, and span 0.16 eV, or 50% of r²SCAN+rVV10's value. RPBE, without dispersion, has the opposite sign to r²SCAN+rVV10.", "zero_point_term_to_add_eV": {"r²SCAN+rVV10": 0.03}}, {"quantity": "desorption energy of what leaves", "definition": "The energy of the products apart less that of the path's end. It includes the surface's relaxation afterwards, and no barrier to it was searched for. In r²SCAN+rVV10 its surface after the step lies 0.51 eV above the lowest product found, so a better way to the gas may need up to that much less.", "eV": {"r²SCAN+rVV10": 0.43, "CCSD(T) on a cluster": 0.39, "HSE06-D3(BJ)": 0.39, "rev-vdW-DF2": 0.33, "RPBE": -0.21, "ωB97M-V on a cluster": 0.39}, "agreement": "The slab's 3 methods with dispersion agree on the sign, and span 0.10 eV, or 23% of r²SCAN+rVV10's value. RPBE, without dispersion, has the opposite sign to r²SCAN+rVV10.", "zero_point_term_to_add_eV": {"r²SCAN+rVV10": -0.02}}], "rate_constants": {"about": "log₁₀ of rates in s⁻¹ over one saddle at one site, by harmonic transition-state theory. Each takes its method's energies, and r²SCAN+rVV10's quantum vibrations of the atoms that the zero-point terms cover, with those under 50 cm⁻¹ raised to that. The spread is that of the methods with dispersion. It isn't the whole error, since tunnelling, other paths, anharmonic motion and the other atoms' entropy are left out. None is given where a barrier is too low for the theory, or from a molecule that the method binds by under 3kT. They haven't been checked against measurements, and aren't rates of growth or etching.", "tables": [{"of": "From the gas over the saddle. It's for a free site and an ideal gas at 1 Torr, and holds while adsorbed molecules mostly desorb again. None is given where they would mostly fill the site.", "rates": [{"celsius": 25, "log10_per_second": {"r²SCAN+rVV10": -31.5, "CCSD(T) on a cluster": -41.1, "HSE06-D3(BJ)": -40.0, "rev-vdW-DF2": -33.8, "RPBE": -56.4, "ωB97M-V on a cluster": -38.8}, "spread_in_decades": 9.6}, {"celsius": 250, "log10_per_second": {"r²SCAN+rVV10": -18.2, "CCSD(T) on a cluster": -23.7, "HSE06-D3(BJ)": -23.1, "rev-vdW-DF2": -19.5, "RPBE": -32.4, "ωB97M-V on a cluster": -22.4}, "spread_in_decades": 5.5}, {"celsius": 600, "log10_per_second": {"r²SCAN+rVV10": -11.0, "CCSD(T) on a cluster": -14.3, "HSE06-D3(BJ)": -13.9, "rev-vdW-DF2": -11.8, "RPBE": -19.5, "ωB97M-V on a cluster": -13.5}, "spread_in_decades": 3.3}]}, {"of": "From the adsorbed complex over the saddle. The molecule can desorb instead, so this doesn't rank gases by how readily they react.", "rates": [{"celsius": 25, "log10_per_second": {"r²SCAN+rVV10": -25.9, "CCSD(T) on a cluster": -34.8, "HSE06-D3(BJ)": -33.5, "rev-vdW-DF2": -27.3, "RPBE": null, "ωB97M-V on a cluster": -32.4}, "spread_in_decades": 8.9}, {"celsius": 250, "log10_per_second": {"r²SCAN+rVV10": -10.5, "CCSD(T) on a cluster": -15.6, "HSE06-D3(BJ)": -14.8, "rev-vdW-DF2": -11.3, "RPBE": null, "ωB97M-V on a cluster": -14.2}, "spread_in_decades": 5.1}, {"celsius": 600, "log10_per_second": {"r²SCAN+rVV10": -2.3, "CCSD(T) on a cluster": -5.3, "HSE06-D3(BJ)": -4.9, "rev-vdW-DF2": -2.8, "RPBE": null, "ωB97M-V on a cluster": -4.5}, "spread_in_decades": 3.0}]}, {"of": "Backwards from the path's end over the saddle. The molecule can desorb instead, so this doesn't rank gases by how readily they react.", "rates": [{"celsius": 25, "log10_per_second": {"r²SCAN+rVV10": -24.8, "CCSD(T) on a cluster": -32.5, "HSE06-D3(BJ)": -30.6, "rev-vdW-DF2": -25.0, "RPBE": null, "ωB97M-V on a cluster": -29.6}, "spread_in_decades": 7.7}, {"celsius": 250, "log10_per_second": {"r²SCAN+rVV10": -9.7, "CCSD(T) on a cluster": -14.1, "HSE06-D3(BJ)": -13.0, "rev-vdW-DF2": -9.8, "RPBE": null, "ωB97M-V on a cluster": -12.5}, "spread_in_decades": 4.4}, {"celsius": 600, "log10_per_second": {"r²SCAN+rVV10": -1.7, "CCSD(T) on a cluster": -4.3, "HSE06-D3(BJ)": -3.7, "rev-vdW-DF2": -1.8, "RPBE": null, "ωB97M-V on a cluster": -3.3}, "spread_in_decades": 2.6}]}]}, "states": {"about": "All of these are r²SCAN+rVV10's, unless a key names another method. An atom's number is its place in the cell, and a bonded neighbour is any atom within about 1.3 times the sum of the covalent radii, which at a saddle can be a mere contact. Energies count from the surface before the step, with any arriving gas far away. An imaginary wavenumber is from DFT's curvature along a direction that the optimiser's model gave, so its size is roughly a lower limit. Stiff vibrations are the harmonic ones above 1300 cm⁻¹, of the atoms around the reacting bonds alone. A slab's gap and edges are those of the whole thin slab at its k-points, surface states and underside included, so they aren't the material's own. Where a molecule has no bound empty level, its LUMO is a state of its box. The dipole is the whole cell's, and is positive where its positive end is on top. Bader's charges are from VASP's smooth valence density, in basins that critic2 found, and in tests lay up to 0.23 e from those of our DFT code (about 6% of Si's, and 10% of H's). ", "in_order": [{"state": "the surface before the step", "is": "a minimum", "lengths_Å": {"Si74–O63": 1.6}, "bonded_neighbours_Å": {"O63": "Si74 1.60, Si48 1.61", "Si74": "F98 1.56, F96 1.57, F94 1.57, O63 1.60"}, "bader_charges_e": {"O63": -1.62, "Si74": 3.29}, "gap_eV": {"r²SCAN+rVV10": 6.56, "HSE06-D3(BJ)": 7.71}, "band_edges_from_the_vacuum_eV": {"r²SCAN+rVV10": {"highest_filled": -8.7, "lowest_empty": -2.14}, "HSE06-D3(BJ)": {"highest_filled": -9.67, "lowest_empty": -1.96}}, "dipole_e_Å": -0.75, "angles_deg": {"Si74–O63–Si48": 145}}, {"state": "the arriving gas", "is": "a molecule of COF₂", "lengths_Å": {"F102–C100": 1.32}, "stiff_vibrations_per_cm": [1967], "bonded_neighbours_Å": {"C100": "O101 1.17, F102 1.32, F103 1.32", "F102": "C100 1.32"}, "bader_charges_e": {"C100": 2.46, "F102": -0.65}, "homo_lumo_gap_eV": {"r²SCAN+rVV10": 7.49, "HSE06-D3(BJ)": 9.05}}, {"state": "the adsorbed complex", "is": "a minimum off the path, the lowest that was found with the gas whole, which may lie at another site", "energy_eV": -0.36, "lengths_Å": {"F102–C100": 1.3, "O101–H97": 1.84, "C100–F98": 2.7}, "stiff_vibrations_per_cm": [1916], "bonded_neighbours_Å": {"H97": "O78 0.98", "F98": "Si74 1.57", "C100": "O101 1.18, F102 1.30, F103 1.31", "O101": "C100 1.18", "F102": "C100 1.30"}, "bader_charges_e": {"H97": 0.7, "F98": -0.83, "C100": 2.49, "O101": -1.19, "F102": -0.64, "sum over the atoms from the gas": 0.02}, "gap_eV": {"r²SCAN+rVV10": 6.48, "HSE06-D3(BJ)": 7.69}, "dipole_e_Å": -0.45}, {"state": "the path's start", "is": "a minimum", "energy_eV": -0.33, "lengths_Å": {"Si74–F102": 4.48, "O63–C100": 5.43, "F102–C100": 1.31, "Si74–O63": 1.6}}, {"state": "the saddle", "is": "a saddle", "energy_eV": 1.79, "lengths_Å": {"Si74–F102": 1.83, "O63–C100": 1.75, "F102–C100": 1.66, "Si74–O63": 1.74}, "angles_deg": {"C100–F102–Si74": 100, "O63–Si74–F102": 77, "F102–C100–O63": 81, "Si74–O63–C100": 100}, "imaginary_wavenumber_per_cm": 302, "stiff_vibrations_per_cm": [2007], "bonded_neighbours_Å": {"O63": "Si48 1.68, Si74 1.74, C100 1.75", "Si74": "F94 1.57, F98 1.58, F96 1.60, F102 1.83, O63 1.74", "C100": "O101 1.16, O63 1.75, F103 1.30, F102 1.66", "F102": "C100 1.66, Si74 1.83"}, "bader_charges_e": {"O63": -1.43, "Si74": 3.3, "C100": 2.26, "F102": -0.67}, "gap_eV": {"r²SCAN+rVV10": 6.44, "HSE06-D3(BJ)": 7.66}, "dipole_e_Å": -0.74}, {"state": "the path's end", "is": "a minimum", "energy_eV": -0.32, "lengths_Å": {"Si74–F102": 1.56, "O63–C100": 1.33, "F102–C100": 4.03, "Si74–O63": 4.7}, "stiff_vibrations_per_cm": [1877], "bonded_neighbours_Å": {"O63": "C100 1.33, Si48 1.66", "Si74": "F102 1.56, F94 1.56, F96 1.56, F98 1.57", "C100": "O101 1.19, O63 1.33, F103 1.33", "F102": "Si74 1.56"}, "bader_charges_e": {"O63": -1.38, "Si74": 3.29, "C100": 2.4, "F102": -0.82}, "gap_eV": {"r²SCAN+rVV10": 6.42, "HSE06-D3(BJ)": 7.59}, "dipole_e_Å": -0.89}, {"state": "the surface after the step", "is": "a minimum", "lengths_Å": {"O63–C100": 1.33}, "stiff_vibrations_per_cm": [1872], "bonded_neighbours_Å": {"O63": "C100 1.33, Si48 1.66", "C100": "O101 1.19, O63 1.33, F103 1.32"}, "bader_charges_e": {"O63": -1.38, "C100": 2.4}, "gap_eV": {"r²SCAN+rVV10": 6.36, "HSE06-D3(BJ)": 7.53}, "band_edges_from_the_vacuum_eV": {"r²SCAN+rVV10": {"highest_filled": -8.64, "lowest_empty": -2.28}, "HSE06-D3(BJ)": {"highest_filled": -9.67, "lowest_empty": -2.14}}, "dipole_e_Å": -0.89}, {"state": "the leaving gas", "is": "a molecule of SiF₄", "lengths_Å": {"Si74–F102": 1.56}, "bonded_neighbours_Å": {"Si74": "F98 1.56, F96 1.56, F94 1.56, F102 1.56", "F102": "Si74 1.56"}, "bader_charges_e": {"Si74": 3.3, "F102": -0.82}, "homo_lumo_gap_eV": {"r²SCAN+rVV10": 10.5, "HSE06-D3(BJ)": 11.51}}]}, "structures": {"about": "Positions in Å of the reacting groups and the atoms that hold them, with the vacuum along +z. The minima and saddles are r²SCAN+rVV10's. The slab is periodic in its plane, so two bonded atoms may be printed a cell apart.", "the path's start": "Si48 7.52 2.55 11.97; O63 6.77 3.24 13.22; Si74 5.45 3.27 14.12; F94 4.52 2.05 13.77; F96 4.64 4.58 13.82; F98 5.80 3.26 15.64; C100 7.07 0.29 17.76; O101 7.80 -0.63 17.61; F102 7.41 1.55 17.76; F103 5.78 0.21 17.99", "the saddle": "Si48 7.45 2.52 11.97; O63 6.68 3.23 13.29; Si74 5.39 4.39 13.40; F94 4.07 3.58 13.11; F96 5.78 4.96 11.95; F98 5.15 5.79 14.09; C100 6.53 2.46 14.86; O101 7.49 2.45 15.51; F102 5.52 3.75 15.10; F103 5.63 1.56 14.60", "the path's end": "Si48 7.49 2.51 11.96; O63 6.58 3.16 13.19; Si74 4.03 6.02 15.91; F94 3.18 4.84 15.36; F96 4.89 6.65 14.75; F98 3.10 7.12 16.52; C100 6.82 2.97 14.48; O101 7.82 2.61 15.00; F102 4.98 5.50 17.03; F103 5.72 3.29 15.16"}, "notes_on_the_results": {"doubts": ["This is one patch of 1.5 nm² of one glass, whose sites differ from each other and from other patches'. It has strained small rings, and hollows about 5 Å deep. Its highest filled level lies at its back."]}, "run_times": ["search for the lowest product with the learned potential PET-MAD and D3(BJ), 3 runs (97 to 103 atoms): 467 to 794 s each on 16 vCPUs (AMD EPYC).", "relaxations with the learned potential PET-MAD and D3(BJ) (99 atoms): 539 s on 8 vCPUs (AMD EPYC).", "search for the step's paths with the learned potential PET-MAD and D3(BJ) (103 atoms): 2,460 s on 16 vCPUs (Intel Xeon).", "starts for a second search with the learned potential PET-MAD and D3(BJ) (103 atoms): 315 s on 8 vCPUs (Intel Xeon).", "searches for saddles and their ends with a learned potential, and not DFT (103 atoms): 56 s on one shared H100.", "first guesses at the step's saddles with the learned potential PET-MAD and D3(BJ) (103 atoms): 561 s on 16 vCPUs (AMD EPYC).", "relaxations with a learned potential, and not DFT (98 atoms): 10 s on one shared H100.", "checks of the proposed structures with the learned potential PET-MAD and D3(BJ) (103 atoms): 53 s on 8 vCPUs (AMD EPYC).", "single points of a molecule or a capped cluster in HSE06-D3(BJ), ωB97M-V, r²SCAN+rVV10, in a triple-zeta basis, in PySCF, 7 runs (4 to 13 atoms): 21 to 111 s each on 8 vCPUs (AMD EPYC, Intel Xeon).", "CCSD(T) of a molecule or a capped cluster in a triple-zeta basis, with MP2 in a quadruple-zeta one, in PySCF, 4 runs (4 to 9 atoms): 21 to 94 s each on 8 vCPUs (AMD EPYC, Intel Xeon).", "CCSD(T) of a molecule or a capped cluster in a triple-zeta basis, with MP2 in a quadruple-zeta one, in PySCF, 3 runs (13 atoms): 677 to 1,016 s each on 16 vCPUs (AMD EPYC, Intel Xeon)."]}